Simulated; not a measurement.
{"fragment": "SiHCl3", "formula": "SiHCl3", "covered_by": "I*, 8 in the cell, or 5.2 a nm²", "face": "NbSi₂(10-12)", "about": "Part of a network of reactions for the thermal atomic layer deposition of NbSi2 on itself. The slab was cut from the crystal at rev-vdW-DF2's lattice (a = 4.810, c = 6.607 Å), and is 7.6 Å thick, with its lowest 52% of atoms held and Si outermost. In rev-vdW-DF2 it had the lowest surface energy, by only 1 to 3%, of 24 endings of 6 low-index faces that aren't polar, each in its smallest cell, at chemical potentials midway between those of the film's equilibria with its two neighbouring solids. In rev-vdW-DF2's tests of this slab with Cl, CO and an adatom, a finer k-mesh than the energies' moved an energy of adsorption by up to 0.006 eV (0.5%), a wider cell (where the site was the same) by 0.01 eV (1.0%), and more held layers by 0.03 eV (2.5%), where the percentages are of those energies' mean size.", "method": "Plane-wave PAW DFT in our DFT code. rev-vdW-DF2 made the structures and vibrations, from starts that learned potentials proposed, and r²SCAN+rVV10, optB88-vdW and RPBE are single points on those structures. optB88-vdW is close kin to rev-vdW-DF2, so their agreement shows little. RPBE has no dispersion, so it binds large fragments too weakly, to the slab and to each other. A star marks what is adsorbed. Energies are electronic, with no zero-point energy unless they say so. PET-MAD ran with D3 dispersion. The slab is Nb27Si60, with its lowest 45 atoms held, in a cell of 1.53 nm² by 27.5 Å, with a dipole correction. Its k-mesh is 2×2 shifted for structures and 3×3 shifted for energies, which are extrapolated from a Gaussian smearing of 0.2 eV. Each energy had a search for lower electronic states. rev-vdW-DF2's also tested for a magnet, and the other methods have spin only where it found one. In a bond or a structure the slab's atoms are marked (s) and the layer's (l), and z is from the slab's highest atom under the layer alone. Atoms count as bonded within 1.22 times the sum of their covalent radii plus 0.1 Å, and hollows of different stacking aren't told apart. Wavenumbers are with the slab held still, so by the reduced mass the stretch of a bond to one of its atoms is too low, by up to about half where that atom is much the lighter. The layer is held still too, so the stretch of a heavy atom's bond to one of its light atoms can be several times too low. The layer's copies are spectators, and whatever the equation names is added to them. Every structure has that same count, which stay whole on the slab but are arranged anew, and its energy is taken against the layer alone, as its own search arranged it, which needn't be the lowest way. What is added can squeeze the spectators into the rest of a small cell, which can cost more than on a wide face at this coverage. Only a metal atom that is added, bare or in a complex, may bond to spectators, and not if one of its ligands is their like. Any other bond to one counts as another species, and so as another step. Whether such a layer would form, or last at a process's temperature, isn't tested here.", "the_layer_alone_in_rev-vdW-DF2": {"copies_by_their_bonds": {"I to 1 Nb and 1 Si": 6, "I to 1 Si": 2}}, "known_errors": ["Against 9 binding energies of H, O and small molecules on Ru, Rh and Ir, derived from measurements, the mean absolute error was 0.33 eV (29% of the mean size) in rev-vdW-DF2, 0.49 (43%) in r²SCAN+rVV10, 0.33 (29%) in optB88-vdW and 0.29 (25%) in RPBE. In rev-vdW-DF2, all of them were too strong. RPBE's error is mostly that of NH₃ and two alkanes, which it binds too weakly or not at all. In rev-vdW-DF2, 7 differences between them of over 0.2 eV (0.61 on average) were 25% off, and 100% had the right sign. So rev-vdW-DF2 missed our pass mark (0.2 eV and 25%, with differences under 50% off and 85% right in sign). Trends between faces are barely tested. No measured case had a halogen, a precursor or a large ligand, or was on Mo or a compound.", "That check is of clean faces. Among spectators only two values were checked, water's binding among O on Ru and CO's barrier to burning among O on Rh (with 0.44 of a layer, against the measured 0.5), and the mean absolute error was 0.18 eV (20% of the mean size) in rev-vdW-DF2, 0.33 (37%) in r²SCAN+rVV10, 0.18 (21%) in optB88-vdW and 0.27 (30%) in RPBE. These are too few for a pass.", "A lower arrangement may exist. A fragment that is no step's reactant has seldom had such a start.", "Of 161 random states and tops on covered faces, a search twice as long from another seed found one lower by over 0.1 eV for 29 (18%), by 1.12 eV at most, and only a higher one for 25. It found one for 1 of the 2 that had none.", "In 14 random cases with no spin in the narrower cells, VASP's r²SCAN+rVV10 gave the saddles' heights over their two ends within 0.008 eV of this program's on average (1.0% of their mean size), and 0.04 eV at worst."], "search": "The learned potential PET-MAD relaxed 112 starts, and then 64 changes to the lowest. The starts brought the free molecule down onto the layer or into a hole in it, or took its poses from the clean face, so a lower form may lie behind a barrier. Another learned potential relaxed the lowest again. DFT relaxed 5 of the proposed structures.", "reaction": "SiHCl3(g) → SiHCl3*", "its_energy_eV": {"covered": {"rev-vdW-DF2": -0.52, "r²SCAN+rVV10": -0.54, "optB88-vdW": -0.66, "RPBE": 0.33, "range": "0.99 eV, 193% of their mean size (0.14 eV without RPBE)", "signs": "differ, but only by RPBE's"}}, "in_rev-vdW-DF2": {"bonded": "it lies clear of the slab", "bonds_to_the_slab_Å": "none, and the nearest contact is 3.04 Å", "own_bonds_Å": {"Cl1–Si2": 2.05, "Si2–H3": 1.48, "Si2–Cl4": 2.05, "Si2–Cl5": 2.05}, "bader_charge_e": -0.05, "bader_charges_e": {"Cl1": -0.73, "Si2": 2.79, "H3": -0.62, "Cl4": -0.74, "Cl5": -0.74}, "work_function_eV": {"the_layer_alone": 4.75, "with_it": 4.83}, "wavenumbers_cm-1": "25 30 33 37 43 57 164 170 236 459 557 561 741 754 2213", "to_the_nearest_spectators_Å": ["Cl1–I(l) 3.90", "Cl4–I(l) 3.92", "Cl5–I(l) 3.96"], "structure_Å": "Cl1 0.00 0.00 4.71; Si2 -1.57 0.50 3.49; H3 -1.08 1.11 2.23; Cl4 -2.78 1.82 4.48; Cl5 -2.63 -1.19 3.04; I(l) 1.70 -1.15 1.39; I(l) -5.66 1.39 1.85; I(l) -5.36 -4.00 2.43"}, "notes": ["So that value says nothing of the layer's effect, and isn't given."], "notes_on_the_results": {"doubts": ["SiHCl3*, with the layer, moves an atom of the slab by about 0.77 Å, so it doesn't simply lie on the face as that was cut."]}, "run_times": ["a search for a fragment's layers with the learned potential PET-MAD (103 atoms): 1,825 s on 16 vCPUs (AMD EPYC).", "anneals by molecular dynamics, and relaxations with a learned potential, and not DFT (95 atoms): 102 s on one shared H100.", "relaxations with a learned potential, and not DFT, 2 runs (95 to 100 atoms): 1 s each on one shared H100.", "rev-vdW-DF2 relaxation of a slab in our DFT code, 10 runs (95 to 100 atoms): 89 to 360 s each on 16 vCPUs (AMD EPYC, Intel Xeon).", "rev-vdW-DF2 single point on a slab in our DFT code, with a search for lower electronic states, 4 runs (95 to 100 atoms): 45 to 353 s each on 16 vCPUs (AMD EPYC).", "a search for a fragment's poses with the learned potential PET-MAD (92 atoms): 611 s on 16 vCPUs (AMD EPYC).", "a search for a fragment's poses among spectators with the learned potential PET-MAD (100 atoms): 411 s on 16 vCPUs (AMD EPYC).", "r²SCAN+rVV10 single point on a slab in our DFT code, with a search for lower electronic states, 2 runs (95 to 100 atoms): 151 to 211 s each on 16 vCPUs (AMD EPYC).", "optB88-vdW single point on a slab in our DFT code, with a search for lower electronic states, 2 runs (95 to 100 atoms): 60 to 77 s each on 16 vCPUs (AMD EPYC).", "RPBE single point on a slab in our DFT code, with a search for lower electronic states, 2 runs (95 to 100 atoms): 47 to 89 s each on 16 vCPUs (AMD EPYC, Intel Xeon).", "rev-vdW-DF2 force constants of an adsorbate by finite differences in our DFT code (100 atoms): 689 s on 16 vCPUs (AMD EPYC)."]}